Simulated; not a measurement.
{"formula": "CaGa2Se4", "space_group": "Fddd", "property": "relaxed structure and formation energy", "method": {"name": "r²SCAN", "program": "dft", "known_error": "On compounds other than oxides and halides in our tests, it missed measured formation enthalpies by 0.06 eV per atom and volumes by 1.6% on average. Its competing phases and elements may have used any of our builds. Put on one zero, their energies agreed within 0.13 meV per atom in nine of ten, but about one magnetic run in fifty ended in another state."}, "notes": ["The hull is built from a list of measured and predicted phases of these elements, in the same method. Most of those were relaxed by a learned potential and then loosely by DFT, which in a few left the potential's cell as it was.", "A label such as Ca1 counts that element's sites, in the structure's order.", "The formation energy is relative to fcc Ca, α-Ga and trigonal Se.", "The gap in r²SCAN is typically 20 to 30% too narrow, by our tests."], "values": {"formation_energy_eV_per_atom": -1.175, "energy_above_hull_meV_per_atom": 0, "cohesive_energy_eV_per_atom": 3.73, "band_gap_eV": 2.45, "gap_is_direct": false, "least_direct_gap_eV": 2.49, "density_g_per_cm3": 4.62, "volume_Å3_per_atom": 25.46, "magnetic_order": "none", "dimensions_of_bonding": 3, "is_polar": false, "nearest_neighbours_Å": {"Ga–Se": 2.38, "Ca–Se": 3.13}, "neighbours": {"Ca1, Ca2 and Ca3": "8 Se at 3.13 to 3.21 Å", "Ga1 and Ga2": "4 Se at 2.38 to 2.43 Å [GaSe₄, with angles of 98 to 123°]", "Se1 and Se2": "2 Ga at 2.38 to 2.43 Å (110 to 111° apart) and 2 Ca at 3.13 to 3.15 Å", "Se3 and Se4": "2 Ga at 2.42 to 2.43 Å (81 to 82° apart) and 2 Ca at 3.16 to 3.21 Å"}, "shortest_distances_of_other_pairs_Å": {"Ga–Ga": 3.15, "Ca–Ga": 3.92}, "lowest_mixture_of_other_formulas": [{"formula": "CaGa6Se10", "space_group": "C2", "share_of_atoms": 0.809, "formation_energy_eV_per_atom": -0.895, "structure_is_by_analogy": true}, {"formula": "CaSe", "space_group": "Fm-3m", "share_of_atoms": 0.191, "formation_energy_eV_per_atom": -2.324, "structure_is_from": "the Materials Project"}], "energy_above_that_mixture_meV_per_atom": -8}, "measured": ["Measured at an unlisted temperature: a = 12.660 Å, b = 21.000 Å and c = 21.060 Å (Klee and Schäfer, Zeitschrift für anorganische und allgemeine Chemie 479, 125, 1981; COD 1537523). The relaxed volume is 1.9% larger. In the measured cell, the relaxed fractional coordinates put every atom within 0.22 Å of its measured place.", "Measured: density 4.68 g/cm³ (BaIn2Se4 type, directly measured density).", "Measured: volume 25.00 Å³/atom (diffraction)."], "structure": {"origin_choice": 2, "cell": {"a": 12.737, "b": 21.107, "c": 21.213}, "sites": [["Ca", "8a", 0.125, 0.125, 0.125], ["Ca", "8b", 0.125, 0.125, 0.625], ["Ca", "16g", 0.125, 0.125, 0.3729], ["Ga", "32h", 0.0848, 0.3044, 0.2497], ["Ga", "32h", 0.1237, 0.2612, 0.7506], ["Se", "32h", 0.0021, 0.0932, 0.2486], ["Se", "32h", 0.016, 0.083, 0.7514], ["Se", "32h", -0.0016, 0.2502, 0.1631], ["Se", "32h", 0.0016, 0.2501, 0.6636]], "relaxed_in": "r²SCAN", "before_relaxation": {"source": "a measured one from the Crystallography Open Database", "space_group": "Fddd", "origin_choice": 2, "cell": {"a": 12.66, "b": 21, "c": 21.06}, "sites": [["Ca", "8a", 0.125, 0.125, 0.125], ["Ca", "8b", 0.125, 0.125, 0.625], ["Ca", "16g", 0.125, 0.125, 0.3724], ["Ga", "32h", 0.0835, 0.3048, 0.2502], ["Ga", "32h", 0.1231, 0.2618, 0.7504], ["Se", "32h", 0.0041, 0.0922, 0.2493], ["Se", "32h", 0.0157, 0.0838, 0.7517], ["Se", "32h", 0.0156, 0.2507, 0.1628], ["Se", "32h", 0.0181, 0.2507, 0.663]]}}, "notes_on_the_results": {"notes": ["DFT reaches this structure both by itself and after a learned potential has taken the relaxation's first steps. No distortion of lower symmetry was looked for, except any that an order of spins or orbitals brings, so the crystal may be unstable against one.", "Through its 8 Se, each Ca shares edges with 2 Ca and 4 Ga, and corners with 4 Ca and 8 Ga. Through its 4 Se, each Ga shares edges with 2 Ca and 1 Ga, and corners with 4 Ca and 2 Ga (Ga–Se–Ga 110 to 111°).", "An estimate puts this formula's other structure higher. It rests on a stored DFT result in the DFT code's r²SCAN+rVV10, shifted by a fit to the scale of the DFT code's r²SCAN. Only the shift depends on a structure that a learned potential relaxed. The nearest is in space group Cccm, and is estimated to lie about 10 meV per atom higher.", "The relaxed crystal is itself among the listed phases, one from the Materials Project, and the Materials Project or the COD lists a sample in its space group.", "No moments survive from a start with parallel spins.", "The band gap is indirect, from a point near k = (0, 0.82, 0) to a point near k = (0, 0.33, 0). At their nearest, the two edges' k-points lie 0.15 Å⁻¹ apart. The least direct gap lies at a point near k = (0, 0.56, 0). Here k is in the reciprocal axes of the conventional cell."]}, "run_times": {"relaxation_and_ground_state": ["The learned potential PET-MAD, first guess at the structure, which DFT may not use (56 atoms): 15 s on 4 vCPUs (Intel Xeon).", "r²SCAN single point, 3 runs (56 atoms): from 71 s to 2.3 min (both of those: 2×2×2 k-mesh, spin-polarised) on 4 vCPUs, summing to 4.8 min.", "r²SCAN relaxation, 2 runs (56 atoms, 5 steps): 59 s (4 k-points) and 92 s (2×2×2 k-mesh) on 4 vCPUs (Intel Xeon 6975P-C).", "r²SCAN single point with band energies, 3 runs (56 atoms, 2×2×2 k-mesh): from 52 s (bands at 22 k-points) to 76 s (bands at 36 k-points) on 16 vCPUs (AMD EPYC), summing to 3.2 min.", "Together these used 82 vCPU-minutes."]}}